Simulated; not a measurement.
{"material": "amorphous SiO₂/largely crystalline HfO₂ with an oxide layer of 75% Ti and 25% In", "family": "dipole layers between amorphous silica and largely crystalline hafnia", "design": {"dopant": "In", "codopant": "Ti", "share": 75}, "added_cations_1e14_per_cm2": {"In": 1.81, "Ti": 5.44}, "method": "Learned potentials made this structure. NEP89 quenched the two films, and PET-MAD relaxed them, and then, with every mass set to 25 u, melted the middle of the stack at 5000 K, held it at 3200 K for 4.5 ps, cooled it to 1400 K in 9 ps and then to 100 K, and relaxed it. r²SCAN at 500 eV (PAW, Γ point, dipole correction) then relaxed it for up to 12 steps, towards 0.12 eV/Å. Atoms tagged 0 stayed where the potentials put them, and those tagged 2 moved as one body. The undoped stacks' and crystalline oxides' values were calculated beforehand in the DFT code, with the same PAW files. A threshold shift is the vacuum step of a blank, which is the same stack with a layer of HfO₂, less this stack's.", "check_against_measurements": "This method missed its check: for six elements, differences between mean shifts were 0.32 V off, where 0.25 was allowed and predicting no change gives 0.44. That supports a large change's direction, and not its size. The other quantities are unchecked. No measured shift was compared for In. Measured with Ti alone, in other stacks: about +0.25 V for 1 nm of its oxide (Maeng et al., Applied Physics Letters 96, 082905, 2010).", "limits": "There is no silicon channel, gate metal or fixed charge, and the layer was put at the interface by hand. The potentials have no explicit long-range electrostatics. PET-MAD's energies favour large dipoles more than r²SCAN's do, so it probably exaggerates differences between layers. The slab's free faces can set its gap. The melt's height is fixed by an assumed volume for each oxide, which the added thickness mostly repeats.", "note": "This is one small glass. Its step scatters from glass to glass by 0.6 to 1.2 V, depending on the layer, so only the mean of many is a prediction. A state's shares are as the DFT code divides it among the atoms, and another division would give other shares.", "zero_of_the_shifts": "The blank only adds HfO₂ to HfO₂, which should shift nothing, yet its vacuum step lies 0.26 ± 0.05 V from that of the stack with no layer, for an unknown cause. So the zero of these shifts is unsure by about that much, and those from the blank were mostly more negative than the measured ones. This layer's mean shift is negative from the blank and positive from the stack with no layer, so the calculation doesn't show which way it moves a threshold.", "threshold_shift_of_all_cells_V": {"mean": -0.133, "standard_error": 0.06, "cells": 127, "mean_from_the_stack_with_no_layer": 0.128}, "r2SCAN": {"vacuum_step_hafnia_less_silica_eV": -1.425, "slab_gap_eV": 3.596, "highest_filled_state_shares": {"Si": 0.0, "O": 0.95, "Hf": 0.04, "In": 0.0, "Ti": 0.0}, "lowest_empty_state_shares": {"Si": 0.01, "O": 0.25, "Hf": 0.02, "In": 0.07, "Ti": 0.65}, "threshold_shift_V": 0.804, "largest_force_left_eV_per_angstrom": 0.06, "dopants": {"In": {"effective_coordination_number": 4.92, "oxygen_bond_angstrom": 2.131, "share_of_its_oxygens_on_Si": 0.33, "share_of_its_oxygens_on_Hf": 0.33}, "Ti": {"effective_coordination_number": 4.07, "oxygen_bond_angstrom": 1.849, "share_of_its_oxygens_on_Si": 0.54, "share_of_its_oxygens_on_Hf": 0.25}}, "Si_O_Si_bridges": 40, "oxygens_on_one_Si": 16, "O_O_bonds": 0}, "structure_from_the_learned_potentials": {"cell_angstrom": [10.5, 10.5, 29.0], "elements": "Si O O Si Si O O O O Si O O O Si O Si O Si O O O O Si O Si Si Si Si O O Si O O O Si Si Si Si O O O O Si O O O Si O O O O O O O O Si O O O O O O O O O Si O Si O Si O Si O O O Hf O O Hf O Hf Hf Hf O O Hf Hf O Hf O O O Hf O Hf O O O O O Hf Hf O O Hf O Hf O O O O O O Hf Hf O O Hf O O O O O Hf O Hf O O O Hf O Hf O O O Hf Hf O O Hf O O O O O In In O O Ti O Ti Ti O O O O O O O Ti O O O Ti O Ti", "tags": "01111010111010101101110001110011001101001000010100111111110111100010000121221121212121122221121111212221221111211112212212112222221221121211212111111111111111111111111", "positions_angstrom": [[6.169, 8.598, 8.443], [0.532, 0.435, 11.558], [9.808, 3.14, 9.7], [9.848, 10.099, 10.826], [8.347, 1.047, 14.81], [3.147, 6.063, 6.684], [2.426, 5.026, 11.18], [7.966, 6.501, 5.94], [5.447, 8.279, 9.857], [8.187, 7.998, 12.109], [9.479, 8.376, 16.699], [3.481, 0.656, 8.104], [0.378, 5.731, 18.504], [1.668, 5.991, 7.374], [6.582, 8.245, 12.355], [1.436, 3.488, 6.075], [3.889, 5.992, 18.259], [2.312, 9.9, 14.534], [7.749, 8.847, 8.634], [1.23, 3.202, 12.714], [4.979, 1.218, 10.118], [1.56, 7.487, 11.196], [9.06, 3.06, 6.42], [9.16, 4.525, 7.065], [2.323, 1.757, 8.291], [9.333, 4.396, 10.59], [6.406, 4.717, 11.148], [1.469, 6.109, 10.366], [2.502, 4.258, 5.062], [5.231, 5.897, 5.284], [8.905, 7.941, 9.29], [10.08, 4.53, 14.661], [0.892, 1.212, 8.813], [1.892, 6.64, 8.854], [5.403, 7.685, 11.354], [0.581, 8.097, 16.531], [6.396, 6.218, 6.428], [2.447, 7.805, 12.497], [6.425, 4.864, 7.365], [9.197, 1.808, 7.454], [6.705, 4.39, 12.744], [5.918, 7.503, 7.283], [6.14, 3.351, 6.788], [2.119, 2.193, 6.739], [5.834, 2.175, 7.858], [3.04, 2.842, 9.302], [3.899, 4.96, 5.711], [4.005, 8.0, 12.08], [10.445, 3.09, 5.48], [4.702, 3.563, 6.039], [1.873, 9.139, 13.18], [3.597, 2.704, 11.867], [10.466, 5.529, 10.305], [3.907, 9.819, 14.665], [5.587, 6.102, 11.198], [4.247, 2.641, 10.405], [5.4, 3.75, 10.348], [9.059, 0.684, 9.893], [7.493, 2.953, 5.905], [9.51, 1.436, 13.768], [8.278, 7.312, 10.644], [10.149, 8.887, 9.749], [1.52, 9.252, 15.831], [9.209, 6.753, 8.272], [0.376, 6.528, 6.453], [5.028, 0.92, 8.522], [8.948, 9.427, 12.016], [9.854, 1.72, 8.936], [5.696, 10.062, 8.022], [9.309, 6.097, 6.823], [1.32, 4.409, 7.434], [2.637, 3.913, 12.381], [7.349, 10.164, 22.121], [7.25, 8.872, 18.232], [2.095, 2.429, 23.886], [5.599, 3.8, 22.411], [9.003, 6.269, 20.09], [10.482, 3.371, 17.982], [3.851, 6.384, 23.514], [1.058, 8.261, 18.095], [2.099, 3.799, 22.413], [5.502, 10.118, 18.524], [9.098, 9.051, 22.414], [5.611, 0.703, 16.372], [5.602, 5.239, 23.937], [7.325, 2.127, 19.87], [0.363, 7.322, 19.846], [7.347, 7.639, 21.929], [0.351, 6.386, 23.514], [0.346, 7.638, 21.929], [9.099, 7.68, 23.887], [5.63, 8.837, 20.252], [2.166, 10.016, 18.668], [5.6, 10.489, 23.936], [2.25, 4.817, 18.614], [3.912, 8.78, 18.317], [9.222, 8.758, 20.003], [2.008, 1.016, 20.072], [2.096, 7.679, 23.889], [7.2, 0.955, 18.152], [2.098, 9.05, 22.415], [7.35, 6.385, 23.513], [3.844, 7.638, 21.93], [7.151, 0.19, 14.117], [0.349, 1.136, 23.511], [0.349, 10.163, 22.123], [0.263, 2.075, 19.643], [5.611, 6.278, 20.088], [1.96, 3.514, 20.18], [5.559, 1.002, 20.04], [0.345, 2.387, 21.927], [7.3, 3.456, 18.263], [9.074, 3.472, 20.275], [8.978, 4.825, 18.705], [7.334, 7.524, 19.798], [9.099, 10.489, 23.937], [3.842, 2.387, 21.928], [5.518, 4.8, 18.61], [0.35, 4.915, 22.124], [2.1, 10.488, 23.938], [3.873, 3.493, 18.456], [5.596, 2.43, 23.882], [2.188, 6.283, 20.1], [3.9, 7.401, 19.808], [2.102, 5.237, 23.938], [3.849, 1.136, 23.512], [9.096, 2.43, 23.883], [3.849, 4.914, 22.123], [5.596, 7.68, 23.885], [9.099, 3.801, 22.411], [5.551, 3.791, 16.423], [7.35, 1.137, 23.51], [3.848, 10.163, 22.124], [8.855, 6.924, 13.132], [2.055, 4.547, 16.488], [5.598, 9.051, 22.412], [3.771, 2.098, 19.846], [7.344, 2.39, 21.926], [5.659, 3.568, 20.275], [8.929, 10.195, 18.071], [9.1, 5.239, 23.937], [6.3, 8.468, 15.723], [7.35, 4.916, 22.121], [2.084, 8.818, 20.303], [2.184, 6.641, 13.56], [5.502, 4.77, 14.502], [7.721, 7.144, 16.357], [7.171, 6.12, 18.2], [4.283, 6.253, 15.413], [0.639, 1.517, 13.035], [3.414, 4.392, 13.755], [6.582, 2.331, 16.695], [8.652, 5.144, 13.618], [7.767, 4.721, 10.258], [0.386, 0.424, 18.22], [0.934, 6.654, 15.893], [8.866, 0.409, 16.194], [3.748, 0.75, 18.286], [9.281, 4.191, 12.187], [1.765, 0.909, 14.312], [5.721, 9.94, 15.019], [7.638, 2.491, 15.268], [9.032, 0.984, 19.8], [9.08, 5.501, 16.79], [2.696, 5.746, 15.051], [7.326, 5.673, 14.884], [0.16, 4.792, 16.322]]}, "structure_after_r2SCAN": {"cell_angstrom": [10.5, 10.5, 29.0], "elements": "Si O O Si Si O O O O Si O O O Si O Si O Si O O O O Si O Si Si Si Si O O Si O O O Si Si Si Si O O O O Si O O O Si O O O O O O O O Si O O O O O O O O O Si O Si O Si O Si O O O Hf O O Hf O Hf Hf Hf O O Hf Hf O Hf O O O Hf O Hf O O O O O Hf Hf O O Hf O Hf O O O O O O Hf Hf O O Hf O O O O O Hf O Hf O O O Hf O Hf O O O Hf Hf O O Hf O O O O O In In O O Ti O Ti Ti O O O O O O O Ti O O O Ti O Ti", "tags": "01111010111010101101110001110011001101001000010100111111110111100010000121221121212121122221121111212221221111211112212212112222221221121211212111111111111111111111111", "positions_angstrom": [[6.169, 8.598, 8.443], [0.477, 0.493, 11.559], [9.812, 3.14, 9.71], [9.818, 10.121, 10.825], [8.232, 1.225, 14.786], [3.147, 6.063, 6.684], [2.462, 5.092, 11.169], [7.966, 6.501, 5.94], [5.431, 8.277, 9.845], [8.179, 8.001, 12.099], [9.386, 8.567, 16.668], [3.481, 0.656, 8.104], [0.271, 6.023, 18.543], [1.668, 5.991, 7.374], [6.578, 8.256, 12.323], [1.436, 3.488, 6.075], [3.8, 6.362, 18.239], [2.236, 10.035, 14.47], [7.749, 8.847, 8.634], [1.196, 3.303, 12.654], [4.966, 1.226, 10.121], [1.538, 7.53, 11.179], [9.06, 3.06, 6.42], [9.16, 4.525, 7.065], [2.323, 1.757, 8.291], [9.332, 4.406, 10.59], [6.407, 4.722, 11.126], [1.467, 6.14, 10.366], [2.502, 4.258, 5.062], [5.231, 5.897, 5.284], [8.909, 7.947, 9.288], [10.002, 4.565, 14.689], [0.892, 1.212, 8.813], [1.892, 6.64, 8.854], [5.393, 7.685, 11.344], [0.487, 8.287, 16.506], [6.396, 6.218, 6.428], [2.428, 7.871, 12.472], [6.425, 4.864, 7.365], [9.197, 1.808, 7.454], [6.689, 4.406, 12.728], [5.918, 7.503, 7.283], [6.14, 3.351, 6.788], [2.119, 2.193, 6.739], [5.834, 2.175, 7.858], [3.031, 2.846, 9.304], [3.899, 4.96, 5.711], [3.996, 7.993, 12.076], [10.445, 3.09, 5.48], [4.702, 3.563, 6.039], [1.913, 9.253, 13.099], [3.593, 2.756, 11.872], [10.475, 5.532, 10.314], [3.822, 10.003, 14.694], [5.585, 6.105, 11.186], [4.241, 2.655, 10.406], [5.398, 3.758, 10.328], [9.03, 0.692, 9.88], [7.493, 2.953, 5.905], [9.404, 1.554, 13.735], [8.296, 7.306, 10.642], [10.139, 8.91, 9.752], [1.401, 9.408, 15.734], [9.209, 6.753, 8.272], [0.376, 6.528, 6.453], [5.028, 0.92, 8.522], [8.937, 9.434, 12.02], [9.854, 1.72, 8.936], [5.696, 10.062, 8.022], [9.309, 6.097, 6.823], [1.32, 4.409, 7.434], [2.627, 3.972, 12.365], [7.242, 10.544, 22.1], [7.116, 9.242, 18.236], [1.988, 2.809, 23.865], [5.492, 4.18, 22.39], [8.881, 6.637, 20.073], [10.317, 3.655, 17.946], [3.744, 6.764, 23.493], [0.972, 8.561, 18.063], [1.991, 4.179, 22.392], [5.388, 10.48, 18.508], [8.991, 9.431, 22.392], [5.569, 0.868, 16.407], [5.494, 5.619, 23.916], [7.22, 2.502, 19.856], [0.265, 7.653, 19.829], [7.24, 8.019, 21.908], [0.244, 6.766, 23.493], [0.239, 8.018, 21.908], [8.991, 8.06, 23.866], [5.508, 9.197, 20.242], [2.048, 10.367, 18.64], [5.493, 10.869, 23.915], [2.177, 5.187, 18.616], [3.806, 9.143, 18.292], [9.142, 9.12, 19.921], [1.894, 1.361, 20.062], [1.988, 8.059, 23.868], [7.132, 1.31, 18.166], [1.991, 9.43, 22.394], [7.243, 6.765, 23.492], [3.736, 8.018, 21.909], [7.022, 0.387, 14.09], [0.242, 1.516, 23.49], [0.241, 10.543, 22.102], [0.146, 2.407, 19.644], [5.52, 6.64, 20.054], [1.848, 3.865, 20.153], [5.449, 1.383, 20.011], [0.238, 2.767, 21.906], [7.184, 3.807, 18.227], [8.971, 3.835, 20.255], [8.86, 5.179, 18.693], [7.22, 7.88, 19.76], [8.991, 10.869, 23.916], [3.735, 2.767, 21.906], [5.433, 5.158, 18.6], [0.243, 5.295, 22.103], [1.992, 10.868, 23.916], [3.794, 3.867, 18.475], [5.489, 2.81, 23.861], [2.1, 6.645, 20.097], [3.799, 7.773, 19.784], [1.994, 5.617, 23.917], [3.742, 1.516, 23.491], [8.989, 2.81, 23.862], [3.742, 5.294, 22.102], [5.489, 8.06, 23.864], [8.992, 4.181, 22.39], [5.426, 3.942, 16.374], [7.242, 1.517, 23.489], [3.741, 10.543, 22.102], [8.827, 6.945, 13.148], [1.974, 4.744, 16.528], [5.491, 9.431, 22.391], [3.648, 2.448, 19.83], [7.237, 2.77, 21.905], [5.589, 3.954, 20.264], [8.822, 10.501, 18.109], [8.993, 5.619, 23.916], [6.23, 8.623, 15.67], [7.242, 5.296, 22.1], [1.974, 9.179, 20.276], [2.095, 6.751, 13.567], [5.424, 4.864, 14.441], [7.69, 7.319, 16.219], [7.098, 6.465, 18.154], [4.217, 6.37, 15.375], [0.533, 1.642, 12.985], [3.36, 4.479, 13.751], [6.509, 2.558, 16.679], [8.586, 5.156, 13.622], [7.769, 4.728, 10.236], [0.27, 0.769, 18.21], [0.862, 6.821, 15.929], [8.73, 0.607, 16.182], [3.623, 1.116, 18.268], [9.254, 4.221, 12.19], [1.671, 1.035, 14.239], [5.636, 10.115, 15.028], [7.542, 2.691, 15.216], [8.925, 1.329, 19.824], [9.011, 5.729, 16.741], [2.623, 5.869, 15.056], [7.237, 5.768, 14.834], [0.068, 4.919, 16.341]]}, "run_times": ["melt and quench of 2 cells with the learned potential PET-MAD, 64 runs (167 atoms): 2,274 to 6,223 s each on 4 vCPUs (AMD EPYC, Intel Xeon).", "r²SCAN relaxation, 128 runs (167 atoms): 106 to 886 s each on 16 vCPUs (AMD EPYC, Intel Xeon).", "HSE06 single point, 4 runs (167 atoms): 436 to 831 s each on 16 vCPUs (AMD EPYC, Intel Xeon)."]}